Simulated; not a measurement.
{"material": "amorphous Si₈₅Sc₁₅ oxide", "family": "silicate, aluminate and oxynitride glasses", "design": {"Al": 0, "Mg": 0, "Sr": 0, "La": 0, "Y": 0, "Sc": 15, "Ta": 0, "Ti": 0, "nitrogen": 0}, "nominal_atomic_percent": {"Si": 29.06, "Sc": 5.13, "O": 65.81}, "method": "A learned potential (a NEP fitted to r²SCAN) cooled 16 melts of about 398 atoms from 4080 K at 7 K/ps in LAMMPS. Anions were kept from pairing in the melts, and any percentage of N in the name is of the anions. The densities and neighbours are the potential's, at 300 K, over the 16 that stayed amorphous. The mean coordination counts the anions around a cation, which lie within 2.75 Å of Sc and 2.1 Å of Si. The neighbours are counted in the same way. The rest are means over small cells, which the potential quenched faster. r²SCAN in the DFT code relaxed the atoms without spin, in a cell whose volume the potential had set, and HSE06 was run on the result. A gap lies between a cell's highest filled and lowest empty levels at Γ, so tail and defect states count. The formation energy is from the elements' crystals and O₂ and N₂ molecules, with no correction. The quench is many orders of magnitude faster than any real melt's, and the glass has no hydrogen or pores, so a deposited film may be denser or lighter. This composition may crystallise or unmix when it is really melted.", "check_against_measurements": {"summary": "This method's density was compared with 56 measurements on bulk silicate, aluminate and oxynitride glasses, of which 23 were new after the potential's last refit. It was 4% low on average and 11% low at worst, in the only glass with Ta, and a change between two glasses was off by 3.7% (root mean square). Only one glass had Ti, and every one with nitrogen also had Mg, Sr, Sc, Y or La. The number density is the same quantity over the known mean mass, so it has the same errors. No deposited film was compared, and nor was any gap, formation energy or coordination number.", "properties": {"density": {"bar": "met", "least_change_taken_as_resolved": "8%"}, "number density": {"bar": "met", "least_change_taken_as_resolved": "8%"}}}, "density_g_per_cm3": {"mean": 2.329, "standard_error": 0.013}, "atoms_per_nm3": {"mean": 66.819, "standard_error": 0.383}, "mean_coordination": {"mean": 4.157, "standard_error": 0.006}, "formation_energy_ev_per_atom": {"mean": -2.991, "standard_error": 0.006}, "r2scan_gap_ev": {"mean": 4.569, "standard_error": 0.12}, "hse06_gap_ev": {"mean": 5.877, "standard_error": 0.098}, "each_glass_density_g_per_cm3": [2.21, 2.345, 2.373, 2.344, 2.337, 2.303, 2.36, 2.296, 2.325, 2.462, 2.311, 2.336, 2.334, 2.361, 2.314, 2.258], "neighbours": {"Sc": {"O": {"number": 5.043, "distance_angstrom": 2.124}}, "Si": {"O": {"number": 4.001, "distance_angstrom": 1.626}}}, "small_cells": {"asked": 6, "relaxed": 6, "with_hse06": 6, "whose_relaxation_ended_early": 0, "with_crystalline_order": 0}, "run_times": ["a learned potential's quench at 7 K/ps in LAMMPS, 4 melts to a run, 4 runs (398 to 400 atoms): 3,362 to 3,543 s each on 4 vCPUs (AMD EPYC).", "a learned potential's quench of 6 small cells in LAMMPS (79 atoms): 186 s on 4 vCPUs (AMD EPYC).", "r²SCAN relaxation, 6 runs (79 atoms): 48 to 94 s each on 16 vCPUs (Intel Xeon).", "r²SCAN single point, 6 runs (79 atoms): 8 to 13 s each on 16 vCPUs (Intel Xeon).", "HSE06 single point, 6 runs (79 atoms): 23 to 32 s each on 16 vCPUs (Intel Xeon)."]}